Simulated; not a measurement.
{"formula": "Pt3In2", "space_group": "P6_3/mmc", "property": "core-level shift in X-ray photoemission", "of": {"line": "In 3d", "reference": "indium, in space group 139"}, "method": {"name": "r²SCAN without spin–orbit coupling, with a core electron lifted to the Fermi level on one atom in a supercell of 60 atoms, and the valence electrons relaxed (ΔSCF). Our own script subtracts the reference crystal's result", "program": "VASP 6.6.1", "known_error": "In our tests on 43 lines of metals it missed the measured shifts by 0.3 eV on average, and Pd's and Pt's in intermetallics were about 0.6 too high."}, "notes": ["The sites of In are numbered as the structure lists them, and a value without a site is the mean over its atoms.", "A positive shift is a higher binding energy than the reference's. The initial-state part is from the level's depth in the ground state, and the screening part is positive where the hole is screened less well than in the reference. Satellites, vibrations and surfaces are left out.", "The level's depth is from the crystal's own cell, and the screening part from two runs of the supercell with the same settings, with the hole and without. There the hole's atom is a species of its own, and the others may have softer PAW files.", "The reference was calculated at its measured structure."], "structure": {"cell": {"a": 5.613, "c": 13.825}, "sites": [["Pt", "12k", 0.1657, 0.3314, 0.0905], ["In", "2b", 0, 0, 0.25], ["In", "2c", "1/3", "2/3", 0.25], ["In", "4f", "1/3", "2/3", 0.5824]], "relaxed_in": "r²SCAN", "starting_structure": "a calculated one from the Materials Project"}, "values": {"binding_energy_from_the_fermi_level_eV": 443.73, "binding_energy_shift_eV": -0.17, "initial_state_part_eV": -0.47, "screening_part_eV": 0.3, "binding_energy_from_the_fermi_level_by_site_eV": {"In1": 443.75, "In2": 443.73, "In3": 443.72}, "binding_energy_shift_by_site_eV": {"In1": -0.14, "In2": -0.17, "In3": -0.18}, "initial_state_part_by_site_eV": {"In1": -0.45, "In2": -0.49, "In3": -0.47}, "screening_part_by_site_eV": {"In1": 0.31, "In2": 0.32, "In3": 0.29}, "counted_from": "the Fermi level", "reference_counted_from": "the Fermi level"}, "ground_state": {"method": "r²SCAN", "program": "our DFT code", "energy_above_hull_meV_per_atom": 0, "magnetic_order": "none"}, "run_times": {"this_property": ["VASP, r²SCAN ground state with its core levels, 2 runs: 42 s (1 atom, 20×20×20 k-mesh) and 29 min (20 atoms, 324 k-points) on 16 vCPUs (AMD EPYC).", "VASP, r²SCAN ΔSCF core-level binding energy from a ground state and a core-hole run, 4 runs: from 4.8 min (27 atoms, 75 k-points) to 12 min (60 atoms, 48 k-points) on 16 vCPUs, summing to 40 min.", "Together these used 18 vCPU-hours.", "Its runs, timed or not, include those on its reference."]}}